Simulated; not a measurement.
{"material": "amorphous SiO₂/largely crystalline HfO₂ with an oxide layer of 50% Ba and 50% Ca", "family": "dipole layers between amorphous silica and largely crystalline hafnia", "design": {"dopant": "Ca", "codopant": "Ba", "share": 50}, "added_cations_1e14_per_cm2": {"Ba": 3.63, "Ca": 3.63}, "method": "Learned potentials made this structure. NEP89 quenched the two films, and PET-MAD relaxed them, and then, with every mass set to 25 u, melted the middle of the stack at 5000 K, held it at 3200 K for 4.5 ps, cooled it to 1400 K in 9 ps and then to 100 K, and relaxed it. r²SCAN at 500 eV (PAW, Γ point, dipole correction) then relaxed it for up to 12 steps, towards 0.12 eV/Å. Atoms tagged 0 stayed where the potentials put them, and those tagged 2 moved as one body. The undoped stacks' and crystalline oxides' values were calculated beforehand in the DFT code, with the same PAW files. A threshold shift is the vacuum step of a blank, which is the same stack with a layer of HfO₂, less this stack's.", "check_against_measurements": "This method missed its check: for six elements, differences between mean shifts were 0.32 V off, where 0.25 was allowed and predicting no change gives 0.44. That supports a large change's direction, and not its size. The other quantities are unchecked. No measured shift was compared for Ba. No measured shift was compared for Ca.", "limits": "There is no silicon channel, gate metal or fixed charge, and the layer was put at the interface by hand. The potentials have no explicit long-range electrostatics. PET-MAD's energies favour large dipoles more than r²SCAN's do, so it probably exaggerates differences between layers. The slab's free faces can set its gap. The melt's height is fixed by an assumed volume for each oxide, which the added thickness mostly repeats.", "note": "This is one small glass. Its step scatters from glass to glass by 0.6 to 1.2 V, depending on the layer, so only the mean of many is a prediction. A state's shares are as the DFT code divides it among the atoms, and another division would give other shares.", "zero_of_the_shifts": "The blank only adds HfO₂ to HfO₂, which should shift nothing, yet its vacuum step lies 0.26 ± 0.05 V from that of the stack with no layer, for an unknown cause. So the zero of these shifts is unsure by about that much, and those from the blank were mostly more negative than the measured ones.", "threshold_shift_of_all_cells_V": {"mean": -1.093, "standard_error": 0.077, "cells": 128, "mean_from_the_stack_with_no_layer": -0.828}, "r2SCAN": {"vacuum_step_hafnia_less_silica_eV": -1.829, "slab_gap_eV": 3.198, "highest_filled_state_shares": {"O": 0.94, "Si": 0.04, "Hf": 0.0, "Ba": 0.0, "Ca": 0.02}, "lowest_empty_state_shares": {"O": 0.39, "Si": 0.0, "Hf": 0.6, "Ba": 0.0, "Ca": 0.0}, "threshold_shift_V": 1.062, "largest_force_left_eV_per_angstrom": 0.107, "dopants": {"Ba": {"effective_coordination_number": 6.13, "oxygen_bond_angstrom": 2.735, "share_of_its_oxygens_on_Si": 0.57, "share_of_its_oxygens_on_Hf": 0.48}, "Ca": {"effective_coordination_number": 4.31, "oxygen_bond_angstrom": 2.288, "share_of_its_oxygens_on_Si": 0.63, "share_of_its_oxygens_on_Hf": 0.42}}, "Si_O_Si_bridges": 42, "oxygens_on_one_Si": 12, "O_O_bonds": 0}, "structure_from_the_learned_potentials": {"cell_angstrom": [10.5, 10.5, 29.0], "elements": "O Si Si O O Si Si O O Si O O O O O O Si Si O O O O O Si O O O O O Si O O Si Si Si O O O O O Si O Si O O Si O Si O O O O O O Si Si Si O Si O Si O O O O O Si Si Si O O O O O Hf O O O O O Hf O Hf O Hf O O O O Hf O O O O O Hf O Hf Hf O Hf O O Hf Hf O O O O Hf O O Hf O O Hf Hf O Hf Hf O Hf Hf O O O Hf O O O O Hf O Hf O O Hf Hf O O O O O O Ba O Ba O Ba Ca Ca Ca O Ca O O O Ba O O", "tags": "1000100101101101111100110000111110100111001011001001100111001011001001112222122121212212112222211222212112121122122112121111112121122112221111111111111111111111", "positions_angstrom": [[3.655, 5.629, 13.284], [0.858, 0.258, 6.461], [0.683, 7.931, 6.114], [0.767, 7.976, 7.744], [5.578, 2.16, 10.443], [5.648, 7.048, 6.368], [1.409, 3.101, 6.526], [5.612, 6.89, 12.233], [6.904, 7.275, 5.316], [5.222, 9.752, 15.577], [10.156, 9.235, 12.546], [8.52, 2.298, 7.989], [5.67, 1.733, 13.017], [3.97, 3.783, 9.2], [2.857, 6.079, 7.833], [5.198, 0.808, 16.249], [3.99, 6.815, 12.152], [6.381, 5.457, 12.204], [9.978, 7.061, 10.836], [3.061, 0.266, 12.104], [10.346, 3.455, 6.268], [1.143, 9.414, 5.58], [6.644, 9.13, 15.259], [9.599, 8.614, 11.208], [4.306, 6.373, 5.712], [8.108, 4.556, 6.767], [7.948, 8.412, 7.4], [8.141, 2.042, 5.516], [7.605, 3.127, 11.919], [5.474, 3.649, 9.837], [9.595, 4.323, 10.629], [2.01, 8.172, 9.64], [6.744, 9.634, 10.928], [8.178, 8.204, 5.78], [6.58, 1.875, 11.728], [1.36, 10.481, 7.984], [1.685, 6.778, 5.586], [1.685, 5.158, 9.722], [6.303, 9.446, 9.382], [3.344, 8.193, 12.636], [8.206, 0.493, 6.069], [6.148, 6.028, 7.516], [9.248, 3.297, 11.906], [6.993, 0.261, 7.164], [7.974, 8.606, 11.146], [4.046, 9.678, 12.675], [1.627, 2.932, 8.114], [8.802, 3.104, 6.592], [10.263, 9.579, 9.919], [5.395, 8.51, 7.097], [6.852, 3.969, 9.018], [9.823, 1.879, 11.482], [5.45, 9.507, 11.862], [9.749, 0.4, 6.584], [2.838, 5.842, 6.239], [2.326, 3.653, 9.451], [8.968, 5.818, 10.55], [7.876, 5.819, 11.771], [6.639, 9.308, 7.833], [1.596, 1.596, 5.893], [4.63, 5.078, 14.541], [2.412, 4.269, 5.954], [7.411, 0.565, 11.264], [5.472, 4.59, 11.179], [9.667, 7.594, 5.59], [8.064, 9.692, 5.075], [2.487, 6.572, 9.4], [0.899, 9.18, 8.835], [7.376, 5.182, 8.085], [8.341, 6.046, 9.068], [4.192, 3.598, 15.002], [1.858, 2.635, 10.564], [4.694, 6.531, 22.114], [4.364, 8.28, 23.925], [3.216, 10.031, 23.499], [7.173, 4.781, 23.879], [8.517, 5.861, 18.478], [9.617, 8.284, 23.922], [7.216, 10.034, 21.919], [9.42, 8.044, 16.519], [0.552, 1.281, 22.392], [3.804, 10.409, 18.984], [5.809, 4.78, 22.4], [9.015, 10.202, 18.296], [3.219, 3.03, 23.496], [1.921, 4.786, 23.875], [8.562, 8.187, 19.747], [7.222, 6.525, 21.917], [3.23, 5.004, 19.456], [7.621, 10.013, 19.82], [4.692, 3.031, 22.106], [4.69, 10.034, 22.114], [9.943, 6.534, 22.109], [1.919, 1.281, 23.865], [9.616, 4.786, 23.925], [2.094, 9.846, 19.79], [0.777, 8.281, 20.286], [8.472, 6.531, 23.502], [5.807, 1.283, 22.404], [9.614, 1.277, 23.92], [8.47, 3.032, 23.507], [4.327, 8.893, 16.631], [1.966, 3.035, 21.913], [2.223, 3.239, 19.717], [10.031, 8.382, 18.273], [7.222, 3.032, 21.921], [3.638, 2.536, 18.458], [9.942, 3.035, 22.117], [1.119, 1.269, 20.109], [10.101, 1.416, 18.562], [9.936, 10.031, 22.104], [7.175, 8.281, 23.871], [10.159, 4.79, 18.027], [1.966, 10.028, 21.912], [1.971, 6.531, 21.912], [7.376, 2.952, 19.793], [7.192, 6.601, 19.758], [4.361, 1.286, 23.925], [4.878, 8.526, 18.503], [3.218, 6.53, 23.5], [6.351, 2.916, 18.018], [5.189, 1.272, 18.283], [1.925, 6.475, 19.823], [3.213, 8.006, 19.502], [0.736, 4.769, 20.265], [1.035, 9.877, 18.124], [0.557, 4.785, 22.398], [6.046, 8.354, 20.313], [1.923, 8.283, 23.869], [5.866, 6.768, 18.253], [9.811, 4.519, 16.151], [8.47, 10.03, 23.501], [7.172, 1.285, 23.88], [10.005, 2.861, 14.972], [6.317, 9.99, 18.3], [4.363, 4.777, 23.92], [0.556, 8.285, 22.394], [5.804, 8.282, 22.4], [10.309, 1.49, 16.599], [6.046, 1.344, 20.207], [6.383, 4.741, 20.239], [9.059, 3.217, 18.744], [8.617, 1.274, 20.149], [1.037, 3.178, 18.174], [3.31, 2.789, 12.624], [1.066, 1.805, 14.179], [7.477, 6.603, 15.855], [3.596, 6.497, 10.607], [9.005, 9.995, 14.914], [0.896, 0.591, 12.231], [6.25, 2.46, 14.974], [10.159, 1.948, 9.315], [6.163, 4.891, 13.751], [4.77, 4.697, 17.816], [4.261, 9.986, 14.272], [9.782, 3.94, 13.263], [8.344, 1.944, 14.738], [2.357, 0.968, 16.167], [0.762, 6.567, 18.198], [4.908, 5.939, 15.837]]}, "structure_after_r2SCAN": {"cell_angstrom": [10.5, 10.5, 29.0], "elements": "O Si Si O O Si Si O O Si O O O O O O Si Si O O O O O Si O O O O O Si O O Si Si Si O O O O O Si O Si O O Si O Si O O O O O O Si Si Si O Si O Si O O O O O Si Si Si O O O O O Hf O O O O O Hf O Hf O Hf O O O O Hf O O O O O Hf O Hf Hf O Hf O O Hf Hf O O O O Hf O O Hf O O Hf Hf O Hf Hf O Hf Hf O O O Hf O O O O Hf O Hf O O Hf Hf O O O O O O Ba O Ba O Ba Ca Ca Ca O Ca O O O Ba O O", "tags": "1000100101101101111100110000111110100111001011001001100111001011001001112222122121212212112222211222212112121122122112121111112121122112221111111111111111111111", "positions_angstrom": [[3.831, 5.691, 13.408], [0.858, 0.258, 6.461], [0.683, 7.931, 6.114], [0.767, 7.976, 7.744], [5.621, 2.166, 10.446], [5.648, 7.048, 6.368], [1.409, 3.101, 6.526], [5.696, 6.905, 12.173], [6.904, 7.275, 5.316], [5.679, 9.772, 15.513], [10.338, 9.222, 12.528], [8.52, 2.298, 7.989], [5.832, 1.69, 12.991], [3.983, 3.774, 9.216], [2.857, 6.079, 7.833], [5.708, 0.834, 16.182], [4.071, 6.844, 12.206], [6.461, 5.477, 12.148], [10.054, 7.056, 10.807], [3.236, 0.323, 12.251], [10.346, 3.455, 6.268], [1.143, 9.414, 5.58], [7.087, 9.166, 15.095], [9.697, 8.61, 11.222], [4.306, 6.373, 5.712], [8.108, 4.556, 6.767], [7.948, 8.412, 7.4], [8.141, 2.042, 5.516], [7.692, 3.128, 11.891], [5.489, 3.648, 9.832], [9.662, 4.311, 10.577], [2.025, 8.166, 9.633], [6.852, 9.627, 10.917], [8.178, 8.204, 5.78], [6.686, 1.862, 11.671], [1.36, 10.481, 7.984], [1.685, 6.778, 5.586], [1.716, 5.137, 9.734], [6.362, 9.392, 9.394], [3.482, 8.242, 12.703], [8.206, 0.493, 6.069], [6.148, 6.028, 7.516], [9.334, 3.325, 11.891], [6.993, 0.261, 7.164], [8.075, 8.613, 11.193], [4.231, 9.709, 12.752], [1.627, 2.932, 8.114], [8.802, 3.104, 6.592], [10.282, 9.591, 9.92], [5.395, 8.51, 7.097], [6.852, 3.969, 9.018], [9.914, 1.896, 11.519], [5.584, 9.525, 11.874], [9.749, 0.4, 6.584], [2.838, 5.842, 6.239], [2.338, 3.629, 9.449], [9.046, 5.815, 10.497], [7.949, 5.818, 11.703], [6.639, 9.308, 7.833], [1.596, 1.596, 5.893], [4.87, 5.065, 14.583], [2.412, 4.269, 5.954], [7.513, 0.584, 11.131], [5.514, 4.598, 11.165], [9.667, 7.594, 5.59], [8.064, 9.692, 5.075], [2.508, 6.561, 9.425], [0.899, 9.18, 8.835], [7.376, 5.182, 8.085], [8.382, 6.037, 9.033], [4.41, 3.56, 14.951], [1.908, 2.58, 10.552], [5.45, 6.607, 22.036], [5.12, 8.356, 23.846], [3.971, 10.107, 23.42], [7.929, 4.857, 23.8], [9.228, 5.91, 18.445], [10.373, 8.36, 23.844], [7.971, 10.11, 21.841], [9.97, 8.066, 16.477], [1.308, 1.357, 22.314], [4.532, 10.47, 18.994], [6.564, 4.856, 22.322], [9.689, 10.265, 18.189], [3.974, 3.106, 23.418], [2.676, 4.862, 23.796], [9.274, 8.264, 19.662], [7.977, 6.601, 21.839], [3.905, 5.076, 19.428], [8.313, 10.087, 19.722], [5.447, 3.107, 22.027], [5.446, 10.11, 22.036], [10.699, 6.61, 22.031], [2.675, 1.357, 23.786], [10.372, 4.862, 23.847], [2.778, 9.926, 19.69], [1.472, 8.36, 20.201], [9.227, 6.607, 23.424], [6.562, 1.359, 22.325], [10.37, 1.353, 23.842], [9.226, 3.108, 23.429], [4.941, 8.866, 16.636], [2.722, 3.111, 21.834], [2.89, 3.311, 19.638], [10.707, 8.445, 18.171], [7.978, 3.107, 21.842], [4.336, 2.612, 18.436], [10.698, 3.111, 22.038], [1.813, 1.357, 20.042], [10.774, 1.48, 18.473], [10.692, 10.107, 22.026], [7.931, 8.357, 23.792], [10.837, 4.854, 17.905], [2.722, 10.104, 21.833], [2.726, 6.606, 21.834], [8.079, 3.015, 19.707], [7.916, 6.676, 19.682], [5.116, 1.361, 23.846], [5.567, 8.59, 18.468], [3.974, 6.606, 23.422], [7.042, 2.956, 17.952], [5.861, 1.324, 18.204], [2.597, 6.551, 19.733], [3.891, 8.073, 19.435], [1.43, 4.841, 20.189], [1.705, 9.996, 18.034], [1.313, 4.861, 22.319], [6.774, 8.435, 20.242], [2.679, 8.359, 23.791], [6.601, 6.854, 18.17], [10.375, 4.63, 16.054], [9.226, 10.106, 23.422], [7.928, 1.361, 23.801], [10.34, 2.958, 14.89], [7.009, 10.058, 18.196], [5.119, 4.853, 23.841], [1.312, 8.36, 22.316], [6.56, 8.358, 22.322], [10.821, 1.639, 16.506], [6.77, 1.4, 20.128], [7.072, 4.811, 20.15], [9.763, 3.301, 18.683], [9.326, 1.339, 20.046], [1.736, 3.24, 18.054], [3.489, 2.88, 12.533], [1.351, 1.966, 14.011], [7.985, 6.644, 15.736], [3.572, 6.496, 10.69], [9.446, 10.09, 14.991], [1.076, 0.625, 12.138], [6.596, 2.541, 14.814], [10.152, 1.939, 9.324], [6.332, 4.889, 13.686], [5.517, 4.763, 17.934], [4.57, 9.972, 14.331], [9.852, 4.036, 13.221], [8.68, 2.007, 14.782], [2.909, 1.377, 15.992], [1.436, 6.635, 18.102], [5.342, 5.822, 15.894]]}, "run_times": ["melt and quench of 2 cells with the learned potential PET-MAD, 64 runs (160 atoms): 1,966 to 6,242 s each on 4 vCPUs (AMD EPYC, Intel Xeon).", "r²SCAN relaxation, 128 runs (160 atoms): 118 to 1,112 s each on 16 vCPUs (AMD EPYC, Intel Xeon).", "HSE06 single point, 4 runs (160 atoms): 519 to 1,405 s each on 16 vCPUs (AMD EPYC, Intel Xeon)."]}